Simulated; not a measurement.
{"material": "amorphous SiO₂/largely crystalline HfO₂ with an oxide layer of 50% Tb and 50% W", "family": "dipole layers between amorphous silica and largely crystalline hafnia", "design": {"dopant": "W", "codopant": "Tb", "share": 50}, "added_cations_1e14_per_cm2": {"Tb": 3.63, "W": 3.63}, "method": "Learned potentials made this structure. NEP89 quenched the two films, and PET-MAD relaxed them, and then, with every mass set to 25 u, melted the middle of the stack at 5000 K, held it at 3200 K for 4.5 ps, cooled it to 1400 K in 9 ps and then to 100 K, and relaxed it. r²SCAN in our DFT code at 500 eV (PAW, Γ point, dipole correction) then relaxed it for up to 12 steps, towards 0.12 eV/Å. Atoms tagged 0 stayed where the potentials put them, and those tagged 2 moved as one body. The undoped stacks' and crystalline oxides' values were calculated beforehand in our DFT code, with the same PAW files. A threshold shift is the vacuum step of a blank, which is the same stack with a layer of HfO₂, less this stack's. The learned potential is poor for open 4f shells, so it melted Y in place of Tb, and only the DFT relaxation tells the two apart. There Tb is trivalent, with its 4f electrons held in the core, so their levels are left out of the gap.", "check_against_measurements": "This method missed its check: for six elements, differences between mean shifts were 0.32 V off, where 0.25 was allowed and predicting no change gives 0.44. That supports a large change's direction, and not its size. The other quantities are unchecked. No measured shift was compared for Tb. No measured shift was compared for W.", "limits": "There is no silicon channel, gate metal or fixed charge, and the layer was put at the interface by hand. The potentials have no explicit long-range electrostatics. PET-MAD's energies favour large dipoles more than r²SCAN's do, so it probably exaggerates differences between layers. The slab's free faces can set its gap. The melt's height is fixed by an assumed volume for each oxide, which the added thickness mostly repeats.", "note": "This is one small glass. Its step scatters from glass to glass by 0.6 to 1.2 V, depending on the layer, so only the mean of many is a prediction. A state's shares are as our DFT code divides it among the atoms, and another division would give other shares.", "caution": "Some of these results are doubtful; see the notes after them.", "zero_of_the_shifts": "The blank only adds HfO₂ to HfO₂, which should shift nothing, yet its vacuum step lies 0.26 ± 0.05 V from that of the stack with no layer, for an unknown cause. So the zero of these shifts is unsure by about that much, and those from the blank were mostly more negative than the measured ones. This layer's mean shift is negative from the blank and positive from the stack with no layer, so the calculation doesn't show which way it moves a threshold.", "threshold_shift_of_all_cells_V": {"mean": -0.208, "standard_error": 0.063, "cells": 125, "mean_from_the_stack_with_no_layer": 0.048}, "r2SCAN": {"vacuum_step_hafnia_less_silica_eV": -1.615, "slab_gap_eV": 2.709, "highest_filled_state_shares": {"O": 0.94, "Si": 0.02, "Hf": 0.0, "W": 0.0, "Tb": 0.04}, "lowest_empty_state_shares": {"O": 0.39, "Si": 0.0, "Hf": 0.06, "W": 0.55, "Tb": 0.0}, "threshold_shift_V": -0.029, "largest_force_left_eV_per_angstrom": 0.058, "dopants": {"Tb": {"effective_coordination_number": 5.2, "oxygen_bond_angstrom": 2.283, "share_of_its_oxygens_on_Si": 0.71, "share_of_its_oxygens_on_Hf": 0.1}, "W": {"effective_coordination_number": 4.04, "oxygen_bond_angstrom": 1.793, "share_of_its_oxygens_on_Si": 0.06, "share_of_its_oxygens_on_Hf": 0.53}}, "Si_O_Si_bridges": 42, "oxygens_on_one_Si": 12, "O_O_bonds": 0}, "structure_from_the_learned_potentials": {"cell_angstrom": [10.5, 10.5, 30.0], "elements": "O O O O O O Si Si Si O O O Si O Si Si Si Si O O O O O Si O O O Si O O Si O O O Si O O O Si O O Si O O O O O Si Si O Si O O O O O Si O O Si O Si O Si Si Si O O Si O O O O Hf Hf O Hf Hf O O Hf O O O Hf O O O O O O O Hf O Hf O O O O O Hf Hf O O O Hf Hf Hf O Hf O Hf O O O Hf O Hf O O O O O Hf O O O O O Hf O O Hf O Hf O O O Hf O O Hf Hf O W Tb Tb O O W O Tb W O O Tb O O O O O O O O O O O W O O", "tags": "11001100000011010001100001110101101101101100000100001011100001010101011112222112122221212122212121222122211211112112121221211112221211111111221211111111111111111111111111", "positions_angstrom": [[10.029, 2.994, 13.392], [2.892, 6.062, 10.79], [2.245, 6.961, 5.973], [9.739, 0.756, 5.186], [1.383, 9.326, 12.462], [9.387, 10.115, 11.442], [4.377, 3.445, 6.754], [8.325, 4.834, 6.535], [2.793, 5.748, 6.901], [3.972, 4.904, 6.122], [1.731, 2.239, 8.825], [9.006, 8.667, 5.514], [4.66, 9.904, 14.424], [3.456, 1.452, 12.136], [6.05, 4.673, 8.763], [8.664, 0.631, 10.386], [5.438, 9.182, 6.591], [8.047, 7.608, 6.311], [8.058, 1.578, 6.957], [5.74, 2.661, 11.875], [1.052, 1.037, 11.229], [2.16, 9.079, 7.724], [0.265, 2.458, 6.763], [9.608, 6.411, 8.546], [4.755, 3.789, 8.315], [7.582, 10.158, 9.626], [2.691, 6.217, 14.027], [0.507, 9.966, 11.312], [3.973, 8.956, 5.915], [0.449, 5.985, 18.474], [6.451, 1.424, 6.835], [5.33, 5.19, 17.219], [7.864, 4.405, 11.963], [10.213, 9.863, 7.394], [8.701, 5.797, 11.55], [0.403, 3.486, 10.821], [1.187, 9.284, 5.316], [5.504, 5.948, 9.547], [7.116, 3.177, 11.209], [9.506, 5.06, 7.647], [9.311, 5.957, 10.053], [2.203, 4.779, 14.408], [5.422, 9.258, 8.234], [1.712, 4.614, 7.373], [3.032, 2.526, 6.641], [6.487, 8.022, 6.184], [5.645, 2.652, 6.123], [3.99, 6.624, 9.769], [9.346, 2.083, 6.097], [3.34, 6.514, 8.214], [2.411, 8.58, 6.188], [6.914, 4.845, 7.382], [4.49, 7.947, 10.663], [8.411, 7.38, 7.92], [0.759, 9.335, 9.87], [9.779, 1.388, 9.457], [0.648, 2.093, 10.034], [0.404, 7.352, 8.317], [8.251, 6.157, 5.598], [1.647, 2.975, 7.395], [6.047, 0.08, 6.031], [4.995, 1.214, 12.034], [5.942, 1.275, 8.368], [0.336, 3.937, 12.392], [10.173, 9.781, 5.772], [5.999, 10.426, 9.233], [8.738, 3.546, 5.613], [5.372, 0.153, 10.73], [0.667, 8.96, 8.337], [6.961, 3.738, 9.711], [6.989, 7.774, 16.733], [7.977, 1.81, 11.215], [7.313, 9.216, 19.104], [2.087, 4.398, 23.281], [9.084, 4.392, 23.287], [0.335, 0.256, 22.99], [0.34, 6.981, 24.383], [3.894, 0.334, 20.418], [5.255, 9.408, 21.139], [7.338, 5.507, 23.002], [5.715, 9.124, 17.766], [7.338, 0.258, 22.996], [5.589, 5.838, 24.814], [0.319, 2.978, 22.798], [3.836, 1.728, 24.382], [2.006, 4.195, 21.206], [2.085, 0.588, 24.8], [6.987, 5.722, 14.62], [5.584, 3.026, 24.767], [4.565, 8.535, 13.477], [2.095, 8.281, 24.746], [3.854, 8.23, 22.794], [0.331, 1.73, 24.382], [7.799, 1.336, 19.695], [3.845, 6.983, 24.382], [9.173, 4.645, 17.089], [9.091, 8.279, 24.76], [4.243, 3.068, 18.538], [2.091, 5.842, 24.806], [2.078, 3.028, 24.748], [5.59, 9.643, 23.278], [0.416, 8.27, 20.619], [9.087, 0.583, 24.807], [3.84, 0.258, 22.988], [5.595, 8.28, 24.757], [7.097, 2.767, 20.692], [3.773, 3.445, 20.569], [5.59, 4.392, 23.29], [2.349, 9.47, 21.106], [5.868, 5.569, 19.249], [2.491, 1.829, 20.422], [7.637, 7.884, 20.618], [5.582, 0.583, 24.805], [10.45, 0.924, 20.162], [9.066, 9.346, 21.146], [7.334, 1.729, 24.389], [5.598, 4.3, 21.085], [9.086, 9.642, 23.28], [7.602, 6.536, 19.063], [9.093, 5.836, 24.811], [3.844, 2.979, 22.801], [5.884, 6.807, 21.025], [3.842, 5.505, 22.997], [9.071, 10.412, 19.169], [5.342, 9.692, 15.871], [10.263, 0.308, 14.445], [0.074, 3.531, 19.05], [9.078, 3.026, 24.765], [7.332, 2.976, 22.804], [2.088, 9.647, 23.274], [5.203, 1.821, 20.785], [0.336, 5.504, 22.996], [4.127, 7.714, 20.767], [4.367, 10.327, 18.634], [0.572, 2.637, 20.729], [9.046, 3.927, 21.082], [2.641, 7.391, 17.464], [2.472, 4.603, 17.617], [0.524, 4.055, 17.146], [10.448, 8.922, 18.913], [0.334, 8.229, 22.797], [7.342, 6.983, 24.389], [9.091, 5.106, 19.308], [7.344, 8.228, 22.799], [4.426, 3.697, 16.827], [8.941, 4.543, 14.722], [6.256, 8.587, 12.009], [3.8, 5.492, 19.665], [1.859, 3.899, 13.034], [7.599, 7.328, 15.114], [9.45, 6.775, 20.656], [1.857, 1.131, 13.473], [9.586, 1.22, 15.775], [0.785, 4.75, 15.252], [8.962, 0.178, 17.092], [2.866, 7.561, 12.392], [10.067, 5.43, 12.475], [7.324, 8.664, 13.971], [3.281, 3.868, 15.295], [0.509, 2.139, 16.437], [5.554, 2.602, 16.182], [3.226, 0.095, 14.614], [2.11, 7.105, 20.292], [5.584, 0.309, 13.284], [7.79, 7.042, 11.872], [9.293, 6.863, 15.158], [7.269, 4.063, 19.148], [2.257, 6.196, 18.594], [8.34, 2.373, 15.329], [4.934, 7.628, 18.832]]}, "structure_after_r2SCAN": {"cell_angstrom": [10.5, 10.5, 30.0], "elements": "O O O O O O Si Si Si O O O Si O Si Si Si Si O O O O O Si O O O Si O O Si O O O Si O O O Si O O Si O O O O O Si Si O Si O O O O O Si O O Si O Si O Si Si Si O O Si O O O O Hf Hf O Hf Hf O O Hf O O O Hf O O O O O O O Hf O Hf O O O O O Hf Hf O O O Hf Hf Hf O Hf O Hf O O O Hf O Hf O O O O O Hf O O O O O Hf O O Hf O Hf O O O Hf O O Hf Hf O W Tb Tb O O W O Tb W O O Tb O O O O O O O O O O O W O O", "tags": "11001100000011010001100001110101101101101100000100001011100001010101011112222112122221212122212121222122211211112112121221211112221211111111221211111111111111111111111111", "positions_angstrom": [[10.167, 2.958, 13.284], [2.88, 6.11, 10.78], [2.245, 6.961, 5.973], [9.739, 0.756, 5.186], [1.401, 9.376, 12.446], [9.378, 10.105, 11.411], [4.377, 3.445, 6.754], [8.325, 4.834, 6.535], [2.793, 5.748, 6.901], [3.972, 4.904, 6.122], [1.731, 2.239, 8.825], [9.006, 8.667, 5.514], [4.69, 9.971, 14.333], [3.418, 1.495, 12.084], [6.05, 4.673, 8.763], [8.645, 0.625, 10.374], [5.438, 9.182, 6.591], [8.047, 7.608, 6.311], [8.058, 1.578, 6.957], [5.709, 2.708, 11.812], [1.011, 1.071, 11.204], [2.16, 9.079, 7.724], [0.265, 2.458, 6.763], [9.608, 6.411, 8.546], [4.755, 3.789, 8.315], [7.538, 10.142, 9.66], [2.893, 6.19, 13.955], [0.502, 9.992, 11.305], [3.973, 8.956, 5.915], [0.567, 5.973, 18.172], [6.451, 1.424, 6.835], [5.405, 5.1, 16.952], [7.889, 4.38, 11.964], [10.213, 9.863, 7.394], [8.696, 5.784, 11.522], [0.341, 3.519, 10.702], [1.187, 9.284, 5.316], [5.499, 5.939, 9.552], [7.114, 3.179, 11.186], [9.506, 5.06, 7.647], [9.31, 5.951, 10.04], [2.303, 4.766, 14.22], [5.422, 9.258, 8.234], [1.712, 4.614, 7.373], [3.032, 2.526, 6.641], [6.487, 8.022, 6.184], [5.645, 2.652, 6.123], [3.994, 6.634, 9.759], [9.346, 2.083, 6.097], [3.34, 6.514, 8.214], [2.411, 8.58, 6.188], [6.914, 4.845, 7.382], [4.514, 7.968, 10.618], [8.411, 7.38, 7.92], [0.763, 9.35, 9.866], [9.741, 1.377, 9.419], [0.608, 2.095, 9.99], [0.404, 7.352, 8.317], [8.251, 6.157, 5.598], [1.647, 2.975, 7.395], [6.047, 0.08, 6.031], [4.958, 1.266, 11.978], [5.942, 1.275, 8.368], [0.384, 3.959, 12.27], [10.173, 9.781, 5.772], [5.966, 10.433, 9.227], [8.738, 3.546, 5.613], [5.314, 0.194, 10.695], [0.667, 8.96, 8.337], [6.994, 3.751, 9.692], [7.058, 7.754, 16.563], [7.956, 1.799, 11.21], [7.405, 9.156, 18.909], [2.181, 4.354, 23.019], [9.178, 4.347, 23.025], [0.429, 0.212, 22.727], [0.434, 6.937, 24.12], [3.948, 0.326, 20.204], [5.338, 9.389, 20.896], [7.432, 5.462, 22.74], [5.802, 9.108, 17.583], [7.432, 0.213, 22.734], [5.683, 5.793, 24.551], [0.413, 2.934, 22.536], [3.93, 1.684, 24.12], [2.1, 4.187, 20.946], [2.179, 0.544, 24.537], [7.037, 5.767, 14.441], [5.678, 2.982, 24.504], [4.629, 8.595, 13.401], [2.189, 8.237, 24.483], [3.948, 8.186, 22.532], [0.425, 1.685, 24.119], [7.808, 1.308, 19.365], [3.939, 6.939, 24.119], [9.291, 4.592, 16.856], [9.185, 8.234, 24.497], [4.298, 2.954, 18.266], [2.185, 5.797, 24.543], [2.172, 2.984, 24.486], [5.684, 9.599, 23.015], [0.552, 8.289, 20.344], [9.181, 0.539, 24.545], [3.933, 0.213, 22.725], [5.689, 8.235, 24.495], [7.183, 2.738, 20.412], [3.852, 3.424, 20.292], [5.684, 4.348, 23.028], [2.398, 9.463, 20.879], [5.958, 5.527, 18.964], [2.551, 1.814, 20.152], [7.765, 7.808, 20.381], [5.675, 0.539, 24.543], [10.44, 0.938, 19.986], [9.166, 9.3, 20.886], [7.428, 1.685, 24.127], [5.687, 4.261, 20.807], [9.18, 9.598, 23.018], [7.701, 6.487, 18.822], [9.187, 5.792, 24.549], [3.938, 2.934, 22.538], [5.974, 6.768, 20.756], [3.936, 5.461, 22.735], [9.127, 10.39, 18.946], [5.441, 9.754, 15.74], [10.168, 0.255, 14.192], [0.2, 3.507, 18.779], [9.171, 2.982, 24.503], [7.426, 2.932, 22.542], [2.182, 9.603, 23.012], [5.28, 1.797, 20.521], [0.43, 5.46, 22.734], [4.254, 7.708, 20.485], [4.356, 10.188, 18.458], [0.648, 2.631, 20.475], [9.149, 3.885, 20.808], [2.757, 7.326, 17.096], [2.575, 4.545, 17.353], [0.651, 3.986, 16.873], [10.588, 8.981, 18.656], [0.428, 8.184, 22.534], [7.436, 6.939, 24.126], [9.201, 5.073, 19.024], [7.438, 8.183, 22.537], [4.486, 3.611, 16.576], [8.968, 4.541, 14.556], [6.297, 8.647, 11.915], [3.887, 5.425, 19.376], [1.93, 3.983, 12.808], [7.68, 7.36, 14.938], [9.601, 6.749, 20.355], [1.843, 1.206, 13.469], [9.552, 1.209, 15.515], [0.866, 4.787, 15.032], [8.975, 0.192, 16.876], [2.894, 7.628, 12.371], [10.072, 5.423, 12.428], [7.409, 8.746, 13.852], [3.286, 3.704, 15.053], [0.546, 2.106, 16.078], [5.6, 2.516, 15.913], [3.248, 0.12, 14.571], [2.25, 7.144, 19.934], [5.59, 0.393, 13.22], [7.784, 7.022, 11.848], [9.37, 6.892, 15.001], [7.37, 4.029, 18.872], [2.369, 6.177, 18.275], [8.312, 2.38, 15.094], [5.032, 7.546, 18.553]]}, "notes_on_the_results": {"known_limit": "Where our DFT code holds a lanthanide's 4f shell in the core, it uses pslibrary's PAW files with an added f projector. That projector was set by agreement with VASP, so a repeat in VASP isn't wholly independent. "}, "run_times": ["melt and quench of 2 cells with the learned potential PET-MAD, 64 runs (170 atoms): 2,822 to 5,839 s each on 4 vCPUs (AMD EPYC, Intel Xeon).", "r²SCAN relaxation in our DFT code, 128 runs (170 atoms): 163 to 1,241 s each on 16 vCPUs (AMD EPYC, Intel Xeon).", "HSE06 single point in our DFT code, 3 runs (170 atoms): 606 to 1,069 s each on 16 vCPUs (AMD EPYC, Intel Xeon)."]}